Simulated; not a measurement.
{"formula": "ZnCrSF5", "space_group": "P1", "property": "surface energy and band edges", "of": {"face": "(1 0 1)", "terminations": ["half a plane of F, with half a plane of F at 0.13 Å and F at 0.37 Å beneath it as cut", "half a plane of F, with half a plane of F at 0.13 Å and F at 0.32 Å beneath it as cut"]}, "method": {"name": "r²SCAN+U (U = 1 eV on Cr) on a slab", "program": "dft"}, "notes": ["The cut isn't flat, but goes round some atoms.", "The cut breaks 3.8 Cr–F (1.89 to 1.94 Å), 1.9 S–F (1.95 Å), 1.9 Zn–F (1.93 to 1.96 Å) and 1.9 Zn–S (2.45 Å) bonds per nm², for the two new faces together.", "The slab's two sides differ, so its energy and stress are their means, and any pair of numbers is in the order of the terminations.", "With a U, the d or f electrons at a face may have several states, and no other was sought.", "The slab is bare and stoichiometric. A learned potential (PET-OMat) chose its cut.", "The remaining notes are on the crystal's structure and ground state.", "In our tests on five chlorides and bromides, the gap in r²SCAN with a U was up to 1.5 eV too narrow. We have tested no fluoride, whose gap may be several eV too narrow.", "r²SCAN+U can choose the wrong magnetic order, or give one to a crystal that really has none."], "caution": "Some of these results are doubtful; see the notes after them.", "values": {"mean_surface_energy_J_per_m2": null, "ionisation_energy_eV": null, "electron_affinity_eV": null}, "structure": {"cell": {"a": 6.148, "b": 6.894, "c": 7.156, "alpha": 62.41, "beta": 79.26, "gamma": 95.75}, "sites": [["Zn", "1a", 0, 0, 0], ["Zn", "1a", 0.4246, 0.3697, 0.3742], ["Cr", "1a", 0.9195, 0.4895, -0.0137], ["Cr", "1a", 0.9191, 0.4747, 0.4943], ["S", "1a", 0.2342, 0.0715, 0.3584], ["S", "1a", 0.3343, 0.177, 0.0483], ["F", "1a", 0.2426, 0.5816, 0.3863], ["F", "1a", 0.2197, 0.4447, 0.8927], ["F", "1a", 0.6333, 0.5423, 0.0818], ["F", "1a", 0.5989, 0.3447, 0.5787], ["F", "1a", 0.8579, 0.7472, 0.2931], ["F", "1a", 0.8826, 0.5793, 0.7012], ["F", "1a", 0.8085, 0.1845, 0.0739], ["F", "1a", 1.063, 0.7872, -0.1019], ["F", "1a", 0.9484, 0.3821, 0.2781], ["F", "1a", 0.9916, 0.2019, 0.692]], "relaxed_in": "r²SCAN+U (U = 1 eV on Cr)", "starting_structure": "a calculated one from the Alexandria database", "slab": {"atoms": 160, "thickness_A": 24.7, "surface_cell": {"a": 8.12, "b": 13.2, "gamma": 103.5}}}, "ground_state": {"method": "r²SCAN+U", "program": "dft", "energy_above_hull_meV_per_atom": 175, "magnetic_order": "ferrimagnetic"}, "notes_on_the_results": {"notes": ["As cut, the slab has an electric field inside, from a polar cut or from charge that passes between its sides, and it wasn't relaxed. Another termination of this face needn't have one. Such a field tilts a slab's levels, and makes its energy depend on its thickness. So its figures are unreliable, and none is given as a value.", "The remaining notes are on the crystal's structure and ground state.", "The crystal's relaxation moved far from the starting structure.", "Its opposed Cr moments are equal, as in an antiferromagnet, and it counts as ferrimagnetic only because no symmetry relates their sites."], "on_the_method": {"known_error": "None applies, since it gives no value."}}, "run_times": {"this_property": ["The learned potential PET-OMat, first guess at the structure, which DFT may not use (16 atoms): 15 s on 4 vCPUs (AMD EPYC).", "The learned potential PET-OMat, screening and relaxations of candidate slabs, 6 runs (at most 96 atoms): from 1.9 min (1 face) to 8.4 min (13 faces) on 16 vCPUs, summing to 21 min.", "r²SCAN+U single point, 41 runs (spin-polarised): from 13 s (16 atoms, 45 k-points) to 30 min (96 atoms, 36 k-points, cell with vacuum) on 16 vCPUs (AMD EPYC), summing to 3.5 h.", "r²SCAN+U single point (160 atoms, 35 k-points, spin-polarised, cell with vacuum): 27 min on 32 vCPUs (AMD EPYC).", "r²SCAN+U relaxation in a fixed cell, 3 runs (spin-polarised, cell with vacuum): from 1.7 min (48 atoms, 6 k-points, 7 steps) to 10 min (80 atoms, 30 k-points, 6 steps) on 16 vCPUs (AMD EPYC), summing to 15 min.", "r²SCAN+U single point with band energies, 2 runs (spin-polarised): 11 s (16 atoms, 36 k-points, bands at 1 k-point) and 16 min (80 atoms, 56 k-points, bands at 20 k-points, cell with vacuum) on 16 vCPUs (AMD EPYC).", "HSE06 single point with band energies (16 atoms, 36 k-points, bands at 4 k-points, spin-polarised): 56 s on 16 vCPUs (AMD EPYC).", "HSE06 single point (48 atoms, 9 k-points, spin-polarised, cell with vacuum): 7.1 min on 16 vCPUs (AMD EPYC).", "Together these used 86 vCPU-hours.", "These runs were for 12 cuts of its faces together."]}}